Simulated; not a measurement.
{"material": "amorphous Si₇₂H₂₃N₅ at 2.150 g/cm³", "nominal_atomic_percent": {"H": 23.0, "N": 5.0, "Si": 72.0}, "how_its_cells_were_made": "Learned potentials (NEPs) cooled 6 melts of about 121 atoms (starting temperature 2000 to 2300 K) at 4.5 to 78 K/ps, at the stated density. Of several coolings of each, the amorphous one of lowest energy was annealed by the learned potential PET-MAD. The amorphous ones were 6 from NEP89. VASP, in r²SCAN+rVV10 without spin, then relaxed each glass's atoms at 0 K. Springs hindered gas molecules from forming while it was hot. The density is an input. So fast a quench leaves far more dangling bonds than a real film has, and the composition may really crystallise or unmix.", "cell": "Number 3 of 6. One cell's values scatter about the glass's.", "atoms_in_the_cell": {"H": 28, "N": 6, "Si": 88}, "structure": {"method": "A learned potential's quench, last relaxed in r²SCAN+rVV10 by our DFT code.", "cubic_cell_side_angstrom": 12.59, "positions_angstrom": {"H": [[8.84, 3.1, 5.81], [7.72, 10.33, 12.19], [9.72, 1.4, 6.41], [9.3, 0.71, 0.53], [8.56, 6.22, 4.76], [8.0, 3.93, 3.74], [5.47, 6.4, 9.91], [7.22, 2.68, 11.15], [6.19, 4.12, 9.56], [6.21, 1.09, 2.95], [8.43, 9.62, 10.15], [8.39, 7.37, 3.1], [8.95, 1.99, 9.4], [9.85, 3.66, 7.92], [6.11, 6.11, 7.58], [7.24, 8.83, 1.27], [0.76, 11.69, 6.64], [7.75, 2.2, 0.86], [8.03, 4.78, 9.94], [9.54, 3.87, 2.45], [6.79, 3.65, 7.27], [10.94, 3.96, 11.67], [3.58, 6.31, 6.67], [7.03, 2.13, 8.84], [8.99, 1.12, 2.88], [8.67, 6.35, 12.45], [7.64, 5.15, 1.25], [4.23, 7.88, 9.21]], "N": [[2.97, 9.66, 3.76], [8.75, 11.32, 1.7], [5.93, 11.42, 1.26], [4.73, 11.82, 11.14], [5.54, 9.17, 3.09], [7.24, 0.15, 11.87]], "Si": [[8.14, 7.43, 11.54], [12.07, 5.78, 1.72], [2.55, 1.52, 7.28], [4.24, 8.89, 0.4], [5.64, 10.94, 2.93], [1.81, 3.1, 2.75], [1.32, 7.38, 8.34], [3.56, 8.92, 5.32], [6.05, 3.03, 6.14], [2.57, 7.88, 11.87], [12.33, 4.36, 9.63], [3.15, 4.09, 9.39], [7.76, 10.63, 9.27], [3.44, 2.22, 4.07], [9.54, 8.31, 3.22], [4.79, 2.54, 0.57], [8.49, 6.17, 9.66], [3.39, 11.28, 3.24], [11.68, 10.06, 11.16], [1.04, 2.38, 12.12], [3.79, 1.81, 9.22], [12.53, 7.23, 5.22], [8.97, 6.19, 6.19], [11.75, 7.6, 3.09], [7.48, 11.48, 0.49], [8.91, 12.26, 3.22], [1.81, 5.34, 2.06], [0.78, 5.17, 5.86], [5.7, 6.01, 3.51], [4.37, 10.24, 7.13], [5.15, 4.98, 10.17], [2.63, 1.76, 1.03], [1.34, 5.08, 8.12], [3.39, 6.4, 3.48], [2.67, 12.05, 1.15], [9.82, 9.45, 5.23], [1.57, 4.32, 11.08], [11.4, 2.9, 0.04], [5.4, 2.35, 2.81], [12.28, 2.41, 3.55], [0.41, 8.56, 12.31], [6.34, 12.16, 10.46], [11.58, 10.17, 8.89], [3.73, 3.24, 6.1], [2.36, 0.2, 4.5], [12.13, 1.97, 9.33], [6.87, 1.8, 12.3], [0.89, 10.49, 7.51], [2.9, 8.39, 9.67], [0.08, 1.58, 7.11], [4.53, 11.17, 0.16], [11.44, 6.87, 12.27], [7.06, 11.79, 4.62], [9.81, 11.69, 8.52], [11.6, 7.84, 8.63], [5.98, 1.09, 8.65], [10.99, 3.73, 2.14], [9.79, 9.86, 1.56], [2.7, 5.67, 12.55], [10.72, 11.6, 4.61], [12.01, 3.32, 5.68], [10.32, 0.96, 12.11], [10.83, 6.16, 10.06], [12.07, 12.08, 12.18], [10.7, 7.71, 6.49], [3.89, 8.61, 2.7], [4.85, 4.76, 12.49], [9.96, 8.73, 12.14], [0.07, 0.06, 3.69], [2.81, 10.58, 8.85], [3.05, 5.41, 5.59], [12.21, 9.48, 1.76], [6.55, 3.93, 4.07], [3.81, 12.41, 6.3], [1.5, 8.52, 6.33], [0.94, 0.56, 10.72], [3.24, 12.39, 10.29], [6.41, 7.99, 0.36], [10.65, 0.24, 6.61], [10.03, 1.05, 9.83], [6.35, 5.89, 1.3], [0.48, 11.6, 1.63], [7.52, 9.7, 5.58], [9.83, 4.0, 6.47], [6.62, 9.37, 7.68], [6.0, 0.68, 6.24], [5.92, 8.24, 4.5], [7.33, 6.96, 7.73]]}}, "density": {"method": "It's an input.", "g_per_cm3": 2.15}, "pressure": {"method": "The static pressure at that density, in r²SCAN+rVV10 by our DFT code.", "known_error": "It was within 1.5 GPa of VASP's in 19 films. It depends on the quench, and isn't a prediction of a deposited film's stress.", "gpa": 2.1}, "thermal_conductivity": {"method": "Calculated by the harmonic theory of Allen and Feldman, in r²SCAN+rVV10 without spin, by our plane-wave PAW DFT code. That relaxed the cell's atoms again at its volume, to 0.003 eV/Å, and found its force constants by perturbation theory, at 500 eV and the k-point (¼, ¼, ¼). They were interpolated to 4×4×4 wavevectors, with the long-ranged forces of the Born charges. A mode's diffusivity sums its couplings to the others by the heat flux, and we gave that sum's delta function a Gaussian's standard deviation of 1.2 meV, which is four spacings of the lower half of the modes. The modes have Bose–Einstein statistics, and the structure is frozen at every temperature. Anharmonicity, the long free paths of sound waves, any electrons' heat and a film's interfaces are left out.", "known_error": "It failed its check, and can read far too low. For 17 films of silicon nitride, silicon and carbon at room temperature, it gave a median 0.7 of the measured value, and 0.4 to 1.0 for eight in ten. It told them apart no better than one constant does. Hydrogenated silicon came out at a third of the measured value, and a bulk diamond-like carbon at under a tenth. Three carbon films read 0.8 to 1.5 at room temperature, and 0.4 to 0.9 at 100 K.", "cautions": ["Some of these results are doubtful; see the notes after them."], "at_300_k_w_per_m_k": 0.593, "along_x_y_and_z_at_300_k_w_per_m_k": [0.534, 0.621, 0.623], "by_temperature_w_per_m_k": {"100 K": 0.359, "150 K": 0.464, "200 K": 0.528, "250 K": 0.567, "300 K": 0.593, "400 K": 0.622, "500 K": 0.637, "600 K": 0.646}, "notes_on_the_results": {"cautions": ["In this cell, halving or doubling the Gaussian changes the value at 100 K by 13%."]}}, "dielectric_response": {"method": "Perturbation theory in r²SCAN+rVV10 by our DFT code, on a shifted 2×2×2 mesh, with the ions' part from the harmonic modes at Γ. One soft mode can dominate that part in a cell.", "known_error": "These weren't checked against measurements, and defect levels in a quenched cell's gap can inflate them. In 16 cells the electronic constant was a median 7% above that of a method in VASP, and the static one 11%.", "electronic_dielectric_constant": 11.1, "static_dielectric_constant": 12.4, "mean_born_charges_e": {"H": -0.59, "N": -3.26, "Si": 0.41}}, "run_times": ["r²SCAN+rVV10 relaxation, perturbation theory with a field and Allen–Feldman sums in our DFT code (122 atoms): 2,201 s on 16 vCPUs (AMD EPYC)."]}